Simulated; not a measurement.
{"material": "CuTe on AlN(0001)", "family": "contacts to nitride semiconductors", "design": {"semiconductor": "AlN", "face": "(0001)", "contact": "CuTe"}, "name": "CuTe on AlN(0001)", "semiconductor": "AlN", "semiconductor_face": "(0001)", "contact": "CuTe", "contact_structure": "relaxed from COD 1526237", "contact_space_group": "Pmmn", "spin": "none, so any magnetic order is left out", "terminating_element": null, "segregated_element": null, "method": "Periodic cells of alternating semiconductor and contact, each with two interfaces and its own orientation of the contact, which takes the strain. The learned potential PET-MAD chose each cell's endings and arrangement. Our DFT code then relaxed all but the semiconductor's middle in r²SCAN (PAW, 480 eV). A barrier joins r²SCAN's Fermi level to the bulk's HSE06 band edges through the electrostatic potential in that middle, with spin–orbit coupling in the valence edge. It is the named face's, and the interface energy is the mean of that face's and the opposite one's. The interface energy is against the bulk semiconductor and the strained contact, whose strain energy is the learned potential's, at the chemical potentials given, which are in the middle of any range that is left free, and against the pure element for any added atoms. That with no reservoir has each cell at the potentials that favour it least, of those that the two crystals allow. A relaxation has settled once its forces are under 0.12 eV/Å and the next step promises under 0.03 eV, or once they are under 0.35 eV/Å and two steps have gained under 0.03 eV.", "check_against_measurements": {"summary": "This method failed its comparison with measurements on such contacts. Against published electron barriers of 13 contacts on GaN and AlN, it was 1.16 eV off (root mean square), though studies of n-type and p-type layers differ by more than that among themselves. Within one study, the difference between two contacts was 1.00 eV off, which is worse than the 0.42 eV of predicting none. AlGaN₂, BN, most compounds and interface energies are unchecked. That comparison came before the search was made to favour stoichiometric faces, and a rerun of most of its cases was still worse than predicting none. The calculated gaps of GaN and AlN are 3.15 and 5.61 eV, against a measured 3.43 (Liu et al., MRS Proceedings) and 6.02 (Physical Review B 82, 075208, 2010). So these values are this method's, and aren't known to be a real contact's.", "properties": {}}, "notes": ["on this polar face the barrier is rough, as the potential's slope in the semiconductor's middle is followed in a straight line to the face", "every interface is clean and at 0 K; the search lets the outer 3 to 4 Å of each crystal mix, which for a reactive metal can take up most or all of the contact, as that may be only 11 Å thick", "the search is short and can miss the lowest arrangement, and the barriers have no image lowering or band bending", "the k-mesh is shifted to leave out the zone's centre, so states at a band's very edge aren't sampled; a negative barrier means that the Fermi level lies in the band, and its size is rough", "VASP supplied the band edges' small steps from the k-mesh to the true extrema, and the spin–orbit shift", "in choosing the cells, any more or less N than a stoichiometric face has was priced at whichever end of the semiconductor's range of chemical potentials favours it least", "the search could add or remove outer atoms, so the element that meets the contact needn't be the one that usually ends this face"], "caution": "Some of these results are doubtful; see the notes after them.", "electron_barrier_eV": 1.69, "hole_barrier_eV": 3.92, "hse06_band_gap_eV": 5.61, "interface_energy_J_per_m2": 1.85, "interface_energy_with_no_reservoir_J_per_m2": 1.86, "values_are": "means over the cells", "cells_without_a_result": 0, "barrier_standard_error_eV": 0.32, "barrier_standard_error_is": "from these cells' scatter", "chemical_potentials_against_the_elements_eV": {"Al": -1.63, "N": -1.63, "Cu": -0.08, "Te": -0.08}, "cells": [{"contact_face": "(100)", "contact_strains_percent": [2.4, -3.3], "area_angstrom2": 58.5, "formula": "Al63Cu18N63Te17", "electron_barrier_eV": 2.02, "hole_barrier_eV": 3.59, "interface_energy_J_per_m2": 1.68, "rough_electron_barrier_at_the_opposite_face_eV": 3.05, "k_mesh": [4, 4, 1], "largest_force_eV_per_angstrom": 0.044, "relaxation_settled": true, "thickest_mixed_layer_angstrom": 0.0, "contact_atoms": 35, "contact_atoms_over_3.6_angstrom_from_the_semiconductors": 23, "structure_from_the_learned_potential": {"lattice_angstrom": [[-1.553, 8.069, 0.0], [-6.212, -5.38, 0.0], [-1.588, 0.795, 36.294]], "species": ["Te", "Cu", "Te", "Cu", "Te", "Te", "Te", "Cu", "Cu", "Cu", "Cu", "N", "N", "N", "N", "N", "N", "N", "Al", "Al", "Al", "Al", "Al", "Al", "Al", "N", "N", "N", "N", "N", "N", "N", "Al", "Al", "Al", "Al", "Al", "Al", "Al", "N", "N", "N", "N", "N", "N", "N", "Al", "Al", "Al", "Al", "Al", "Al", "Al", "N", "N", "N", "N", "N", "N", "N", "Al", "Al", "Al", "Al", "Al", "Al", "Al", "N", "N", "N", "N", "N", "N", "N", "Al", "Al", "Al", "Al", "Al", "Al", "Al", "N", "N", "N", "N", "N", "N", "N", "Al", "Al", "Al", "Al", "Al", "Al", "Al", "N", "N", "N", "N", "N", "N", "N", "Al", "Al", "Al", "Al", "Al", "Al", "Al", "N", "N", "N", "N", "N", "N", "N", "Al", "Al", "Al", "Al", "Al", "Al", "Al", "N", "N", "N", "N", "N", "N", "N", "Al", "Al", "Al", "Al", "Al", "Al", "Al", "Te", "Te", "Te", "Te", "Cu", "Cu", "Cu", "Cu", "Cu", "Cu", "Te", "Cu", "Cu", "Te", "Te", "Te", "Cu", "Cu", "Te", "Te", "Cu", "Cu", "Te", "Te"], "cartesian_positions_angstrom": [[-7.191, 1.289, -14.415], [-6.18, 3.715, -14.426], [-6.391, -2.522, -14.212], [-5.001, -0.333, -14.246], [-2.978, 0.084, -12.436], [-4.664, 2.817, -12.319], [-3.061, 5.257, -12.308], [-7.507, 2.566, -12.194], [-6.382, 0.133, -12.2], [-4.954, -2.886, -12.162], [-1.437, 2.724, -12.089], [-7.758, 2.686, -10.26], [-4.654, -2.704, -10.254], [-6.218, 0.002, -10.259], [-3.107, -0.002, -10.27], [-4.652, 2.697, -10.216], [-3.116, 5.37, -10.226], [-1.569, 2.686, -10.184], [-4.691, -0.918, -9.722], [-6.211, -3.595, -9.693], [-6.248, 1.765, -9.667], [-1.522, -0.868, -9.672], [-1.511, 4.46, -9.652], [-4.705, 4.508, -9.623], [-3.076, 1.796, -9.637], [-4.656, -0.897, -7.8], [-6.211, -3.59, -7.771], [-6.207, 1.795, -7.771], [-1.558, -0.899, -7.786], [-4.654, 4.48, -7.755], [-1.555, 4.491, -7.76], [-3.116, 1.783, -7.76], [-6.203, -0.0, -7.178], [-4.669, -2.685, -7.177], [-7.763, 2.694, -7.176], [-1.549, 2.687, -7.178], [-3.116, -0.012, -7.168], [-3.101, 5.381, -7.158], [-4.663, 2.684, -7.155], [-4.659, -2.689, -5.279], [-6.209, -0.001, -5.279], [-3.107, -0.004, -5.276], [-4.66, 2.689, -5.268], [-0.002, -0.004, -5.278], [-1.555, 2.688, -5.278], [-3.106, 5.381, -5.27], [-6.213, -3.588, -4.683], [-1.551, 4.481, -4.681], [-4.66, -0.899, -4.678], [-6.214, 1.791, -4.679], [-1.554, -0.896, -4.676], [-3.105, 1.791, -4.679], [-4.661, 4.484, -4.678], [-6.212, -3.586, -2.781], [-1.553, 4.483, -2.781], [-4.659, -0.897, -2.781], [-6.212, 1.793, -2.781], [-1.553, -0.897, -2.781], [-3.106, 1.793, -2.781], [-4.659, 4.483, -2.781], [-4.659, -2.69, -2.193], [-6.212, 0.0, -2.193], [-3.106, 0.0, -2.193], [-4.659, 2.69, -2.193], [0.0, 0.0, -2.193], [-1.553, 2.69, -2.193], [-3.106, 5.38, -2.193], [-4.659, -2.69, -0.294], [-6.212, 0.0, -0.294], [-3.106, 0.0, -0.294], [-4.659, 2.69, -0.294], [0.0, 0.0, -0.294], [-1.553, 2.69, -0.294], [-3.106, 5.38, -0.294], [-6.212, -3.586, 0.294], [-1.553, 4.483, 0.294], [-4.659, -0.897, 0.294], [-6.212, 1.793, 0.294], [-1.553, -0.897, 0.294], [-3.106, 1.793, 0.294], [-4.659, 4.483, 0.294], [-6.212, -3.586, 2.193], [-1.553, 4.483, 2.193], [-4.659, -0.897, 2.193], [-6.212, 1.793, 2.193], [-1.553, -0.897, 2.193], [-3.106, 1.793, 2.193], [-4.659, 4.483, 2.193], [-4.659, -2.69, 2.781], [-6.212, 0.0, 2.781], [-3.106, 0.0, 2.781], [-4.659, 2.69, 2.781], [0.0, 0.0, 2.781], [-1.553, 2.69, 2.781], [-3.106, 5.38, 2.781], [-4.659, -2.692, 4.693], [-6.211, -0.005, 4.695], [-3.103, 0.001, 4.692], [-4.66, 2.691, 4.696], [-0.005, 0.004, 4.693], [-1.551, 2.692, 4.693], [-3.106, 5.381, 4.692], [-6.213, -3.582, 5.266], [-1.557, 4.484, 5.262], [-4.653, -0.9, 5.257], [-6.218, 1.791, 5.248], [-1.554, -0.897, 5.263], [-3.103, 1.795, 5.255], [-4.658, 4.486, 5.26], [-6.227, 1.786, 7.159], [-3.102, 1.8, 7.176], [-4.658, 4.483, 7.185], [-4.639, -0.903, 7.177], [-1.553, -0.897, 7.186], [-1.559, 4.491, 7.186], [-6.216, -3.575, 7.195], [-4.676, 2.679, 7.693], [-6.197, -0.01, 7.707], [-1.559, 2.706, 7.744], [-4.653, -2.693, 7.745], [-3.095, 0.012, 7.732], [-0.003, 0.003, 7.733], [-3.111, 5.384, 7.75], [-4.719, 2.652, 9.601], [-6.158, -0.045, 9.616], [-0.006, 0.012, 9.662], [-1.576, 2.735, 9.702], [-4.641, -2.707, 9.696], [-3.074, 0.05, 9.671], [-3.127, 5.391, 9.711], [-3.144, 1.847, 10.2], [-4.665, 4.426, 10.231], [-4.598, -0.907, 10.23], [-6.253, 1.74, 10.209], [-1.528, 4.537, 10.254], [-6.222, -3.573, 10.243], [-1.548, -0.875, 10.272], [-4.009, 3.235, 12.618], [-7.31, 0.651, 12.539], [-3.833, -0.971, 12.81], [-0.384, 1.944, 12.836], [-1.417, -0.363, 12.812], [-5.041, 1.062, 13.882], [-4.305, -3.231, 13.986], [-4.437, 3.145, 15.193], [-6.258, -3.539, 15.648], [-7.043, 0.53, 15.446], [-1.193, -0.462, 15.705], [-6.551, 2.692, 16.841], [-5.837, -1.344, 17.124], [-4.683, 0.892, 16.492], [-3.891, -2.984, 16.601], [-1.907, 3.607, 15.761], [-5.832, -3.499, 18.66], [-6.628, 0.718, 18.626], [-1.776, 3.711, 18.615], [-0.921, -0.36, 18.579], [-6.636, 2.654, 20.385], [-5.674, -1.278, 19.859], [-4.655, 0.996, 20.434], [-4.005, -3.075, 20.613]]}, "structure_relaxed_in_r2scan": {"lattice_angstrom": [[-1.553, 8.069, 0.0], [-6.212, -5.38, 0.0], [-1.611, 0.744, 36.303]], "species": ["Te", "Cu", "Te", "Cu", "Te", "Te", "Te", "Cu", "Cu", "Cu", "Cu", "N", "N", "N", "N", "N", "N", "N", "Al", "Al", "Al", "Al", "Al", "Al", "Al", "N", "N", "N", "N", "N", "N", "N", "Al", "Al", "Al", "Al", "Al", "Al", "Al", "N", "N", "N", "N", "N", "N", "N", "Al", "Al", "Al", "Al", "Al", "Al", "Al", "N", "N", "N", "N", "N", "N", "N", "Al", "Al", "Al", "Al", "Al", "Al", "Al", "N", "N", "N", "N", "N", "N", "N", "Al", "Al", "Al", "Al", "Al", "Al", "Al", "N", "N", "N", "N", "N", "N", "N", "Al", "Al", "Al", "Al", "Al", "Al", "Al", "N", "N", "N", "N", "N", "N", "N", "Al", "Al", "Al", "Al", "Al", "Al", "Al", "N", "N", "N", "N", "N", "N", "N", "Al", "Al", "Al", "Al", "Al", "Al", "Al", "N", "N", "N", "N", "N", "N", "N", "Al", "Al", "Al", "Al", "Al", "Al", "Al", "Te", "Te", "Te", "Te", "Cu", "Cu", "Cu", "Cu", "Cu", "Cu", "Te", "Cu", "Cu", "Te", "Te", "Te", "Cu", "Cu", "Te", "Te", "Cu", "Cu", "Te", "Te"], "cartesian_positions_angstrom": [[-7.19, 1.234, -14.449], [-6.191, 3.64, -14.395], [-6.338, -2.557, -14.192], [-5.032, -0.349, -14.223], [-3.038, 0.062, -12.469], [-4.727, 2.817, -12.3], [-2.974, 5.264, -12.32], [-7.514, 2.612, -12.201], [-6.376, 0.195, -12.159], [-4.923, -2.975, -12.139], [-1.398, 2.772, -12.073], [-7.759, 2.689, -10.236], [-4.658, -2.7, -10.215], [-6.214, 0.009, -10.214], [-3.11, 0.003, -10.25], [-4.654, 2.701, -10.18], [-3.106, 5.373, -10.208], [-1.561, 2.693, -10.154], [-4.685, -0.914, -9.713], [-6.212, -3.592, -9.687], [-6.247, 1.775, -9.655], [-1.529, -0.864, -9.677], [-1.51, 4.466, -9.643], [-4.697, 4.514, -9.624], [-3.076, 1.796, -9.642], [-4.656, -0.896, -7.777], [-6.212, -3.591, -7.752], [-6.209, 1.8, -7.749], [-1.558, -0.898, -7.772], [-4.652, 4.484, -7.741], [-1.555, 4.493, -7.74], [-3.116, 1.785, -7.748], [-6.203, 0.002, -7.178], [-4.667, -2.686, -7.18], [-7.766, 2.694, -7.175], [-1.55, 2.688, -7.182], [-3.114, -0.008, -7.172], [-3.101, 5.385, -7.159], [-4.661, 2.688, -7.158], [-4.659, -2.688, -5.271], [-6.208, -0.0, -5.27], [-3.106, -0.002, -5.269], [-4.659, 2.691, -5.261], [-0.002, -0.002, -5.268], [-1.555, 2.69, -5.271], [-3.106, 5.383, -5.262], [-6.213, -3.586, -4.689], [-1.551, 4.482, -4.687], [-4.659, -0.898, -4.684], [-6.214, 1.792, -4.684], [-1.553, -0.895, -4.68], [-3.105, 1.793, -4.684], [-4.661, 4.486, -4.683], [-6.212, -3.586, -2.781], [-1.553, 4.483, -2.781], [-4.659, -0.897, -2.781], [-6.212, 1.793, -2.781], [-1.553, -0.897, -2.781], [-3.106, 1.793, -2.781], [-4.659, 4.483, -2.781], [-4.659, -2.69, -2.193], [-6.212, 0.0, -2.193], [-3.106, 0.0, -2.193], [-4.659, 2.69, -2.193], [0.0, 0.0, -2.193], [-1.553, 2.69, -2.193], [-3.106, 5.38, -2.193], [-4.659, -2.69, -0.294], [-6.212, 0.0, -0.294], [-3.106, 0.0, -0.294], [-4.659, 2.69, -0.294], [0.0, 0.0, -0.294], [-1.553, 2.69, -0.294], [-3.106, 5.38, -0.294], [-6.212, -3.586, 0.294], [-1.553, 4.483, 0.294], [-4.659, -0.897, 0.294], [-6.212, 1.793, 0.294], [-1.553, -0.897, 0.294], [-3.106, 1.793, 0.294], [-4.659, 4.483, 0.294], [-6.212, -3.586, 2.193], [-1.553, 4.483, 2.193], [-4.659, -0.897, 2.193], [-6.212, 1.793, 2.193], [-1.553, -0.897, 2.193], [-3.106, 1.793, 2.193], [-4.659, 4.483, 2.193], [-4.659, -2.69, 2.781], [-6.212, 0.0, 2.781], [-3.106, 0.0, 2.781], [-4.659, 2.69, 2.781], [0.0, 0.0, 2.781], [-1.553, 2.69, 2.781], [-3.106, 5.38, 2.781], [-4.659, -2.692, 4.686], [-6.211, -0.004, 4.686], [-3.104, 0.001, 4.683], [-4.66, 2.69, 4.686], [-0.004, 0.004, 4.685], [-1.552, 2.694, 4.686], [-3.106, 5.381, 4.684], [-6.214, -3.583, 5.274], [-1.557, 4.486, 5.272], [-4.652, -0.899, 5.267], [-6.218, 1.791, 5.258], [-1.554, -0.897, 5.272], [-3.103, 1.795, 5.264], [-4.657, 4.486, 5.269], [-6.227, 1.784, 7.154], [-3.104, 1.801, 7.166], [-4.654, 4.483, 7.176], [-4.638, -0.903, 7.172], [-1.556, -0.897, 7.178], [-1.56, 4.492, 7.181], [-6.218, -3.578, 7.187], [-4.677, 2.679, 7.721], [-6.196, -0.012, 7.734], [-1.562, 2.706, 7.768], [-4.651, -2.696, 7.764], [-3.094, 0.016, 7.761], [-0.006, -0.0, 7.756], [-3.111, 5.388, 7.783], [-4.718, 2.654, 9.606], [-6.159, -0.046, 9.624], [-0.008, 0.003, 9.66], [-1.575, 2.73, 9.692], [-4.64, -2.712, 9.682], [-3.078, 0.054, 9.674], [-3.124, 5.394, 9.715], [-3.145, 1.851, 10.246], [-4.662, 4.429, 10.264], [-4.598, -0.914, 10.244], [-6.252, 1.742, 10.234], [-1.53, 4.528, 10.285], [-6.22, -3.581, 10.249], [-1.553, -0.869, 10.337], [-3.936, 3.266, 12.607], [-7.291, 0.64, 12.536], [-3.804, -1.007, 12.785], [-0.357, 1.919, 12.816], [-1.399, -0.377, 12.837], [-4.975, 1.062, 13.8], [-4.299, -3.227, 13.985], [-4.447, 3.134, 15.171], [-6.257, -3.502, 15.68], [-7.011, 0.552, 15.333], [-1.174, -0.428, 15.654], [-6.536, 2.703, 16.759], [-5.83, -1.327, 17.087], [-4.687, 0.896, 16.455], [-3.888, -2.982, 16.579], [-1.905, 3.646, 15.749], [-5.86, -3.533, 18.622], [-6.621, 0.688, 18.59], [-1.758, 3.656, 18.583], [-0.923, -0.427, 18.554], [-6.703, 2.603, 20.341], [-5.624, -1.296, 19.762], [-4.709, 0.972, 20.474], [-4.076, -3.146, 20.587]]}}, {"contact_face": "(001)", "contact_strains_percent": [4.4, -1.4], "area_angstrom2": 66.8, "formula": "Al72Cu21N72Te22", "electron_barrier_eV": 1.37, "hole_barrier_eV": 4.24, "interface_energy_J_per_m2": 2.02, "rough_electron_barrier_at_the_opposite_face_eV": 3.83, "k_mesh": [6, 2, 1], "largest_force_eV_per_angstrom": 0.065, "relaxation_settled": true, "thickest_mixed_layer_angstrom": 0.0, "contact_atoms": 43, "contact_atoms_over_3.6_angstrom_from_the_semiconductors": 30, "structure_from_the_learned_potential": {"lattice_angstrom": [[0.0, 5.38, 0.0], [-12.424, 0.0, 0.0], [-3.316, 1.945, 38.49]], "species": ["Te", "Te", "Te", "Te", "Te", "Te", "Cu", "Cu", "Cu", "Cu", "Cu", "Cu", "N", "N", "N", "N", "N", "N", "N", "N", "Al", "Al", "Al", "Al", "Al", "Al", "Al", "Al", "N", "N", "N", "N", "N", "N", "N", "N", "Al", "Al", "Al", "Al", "Al", "Al", "Al", "Al", "N", "N", "N", "N", "N", "N", "N", "N", "Al", "Al", "Al", "Al", "Al", "Al", "Al", "Al", "N", "N", "N", "N", "N", "N", "N", "N", "Al", "Al", "Al", "Al", "Al", "Al", "Al", "Al", "N", "N", "N", "N", "N", "N", "N", "N", "Al", "Al", "Al", "Al", "Al", "Al", "Al", "Al", "N", "N", "N", "N", "N", "N", "N", "N", "Al", "Al", "Al", "Al", "Al", "Al", "Al", "Al", "N", "N", "N", "N", "N", "N", "N", "N", "Al", "Al", "Al", "Al", "Al", "Al", "Al", "Al", "N", "N", "N", "N", "N", "N", "N", "N", "Al", "Al", "Al", "Al", "Al", "Al", "Al", "Al", "N", "N", "N", "N", "N", "N", "N", "N", "Al", "Al", "Al", "Al", "Al", "Al", "Al", "Al", "Te", "Te", "Te", "Te", "Te", "Cu", "Cu", "Te", "Cu", "Cu", "Cu", "Te", "Te", "Te", "Te", "Te", "Cu", "Cu", "Cu", "Cu", "Cu", "Cu", "Cu", "Cu", "Cu", "Cu", "Te", "Te", "Te", "Te", "Te"], "cartesian_positions_angstrom": [[-2.949, 1.803, -13.958], [-10.994, -0.874, -13.918], [-6.313, 3.616, -14.098], [-7.658, 0.94, -14.111], [-2.816, -0.408, -12.299], [-11.164, 2.273, -12.295], [-0.165, 5.212, -12.104], [-9.309, 5.612, -12.208], [-6.531, -0.095, -12.095], [-7.474, 2.587, -12.094], [-1.401, 2.533, -12.105], [-4.622, 2.869, -12.222], [-7.767, 2.691, -10.221], [-6.212, -0.001, -10.226], [-3.082, -0.014, -10.239], [-9.328, 5.385, -10.266], [-0.011, 5.384, -10.17], [-10.898, 2.68, -10.239], [-4.652, 2.692, -10.275], [-1.544, 2.693, -10.171], [-9.28, 1.775, -9.68], [-4.699, 4.461, -9.686], [-7.778, 4.484, -9.699], [-6.2, 1.793, -9.703], [-1.508, 4.458, -9.594], [-10.863, 4.518, -9.689], [-0.046, 1.769, -9.593], [-3.116, 1.827, -9.692], [-9.326, 1.796, -7.777], [-4.651, 4.485, -7.782], [-7.77, 4.487, -7.777], [-6.206, 1.796, -7.78], [-1.56, 4.48, -7.72], [-10.866, 4.471, -7.777], [-12.418, 1.792, -7.72], [-3.11, 1.78, -7.779], [-6.215, 0.003, -7.196], [-7.759, 2.694, -7.196], [-4.663, 2.688, -7.186], [-9.314, -0.002, -7.184], [-1.565, 2.679, -7.156], [-10.861, 2.691, -7.156], [-3.117, 5.38, -7.158], [0.01, 5.368, -7.156], [-9.318, 0.0, -5.278], [-10.867, 2.69, -5.263], [-6.212, 5.378, -5.284], [-7.765, 2.689, -5.285], [-3.11, 5.38, -5.264], [-4.658, 2.69, -5.279], [0.004, -0.005, -5.262], [-1.557, 2.684, -5.262], [-10.866, 4.483, -4.677], [0.001, 1.792, -4.68], [-7.764, 4.481, -4.691], [-9.312, 1.792, -4.684], [-4.664, 4.482, -4.684], [-6.213, 1.791, -4.691], [-1.555, 4.481, -4.681], [-3.112, 1.792, -4.677], [-10.871, 4.483, -2.781], [0.0, 1.793, -2.781], [-7.765, 4.483, -2.781], [-9.318, 1.793, -2.781], [-4.659, 4.483, -2.781], [-6.212, 1.793, -2.781], [-1.553, 4.483, -2.781], [-3.106, 1.793, -2.781], [-9.318, 0.0, -2.193], [-10.871, 2.69, -2.193], [-6.212, 5.38, -2.193], [-7.765, 2.69, -2.193], [-3.106, 5.38, -2.193], [-4.659, 2.69, -2.193], [0.0, 0.0, -2.193], [-1.553, 2.69, -2.193], [-9.318, 0.0, -0.294], [-10.871, 2.69, -0.294], [-6.212, 5.38, -0.294], [-7.765, 2.69, -0.294], [-3.106, 5.38, -0.294], [-4.659, 2.69, -0.294], [0.0, 0.0, -0.294], [-1.553, 2.69, -0.294], [-10.871, 4.483, 0.294], [0.0, 1.793, 0.294], [-7.765, 4.483, 0.294], [-9.318, 1.793, 0.294], [-4.659, 4.483, 0.294], [-6.212, 1.793, 0.294], [-1.553, 4.483, 0.294], [-3.106, 1.793, 0.294], [-10.871, 4.483, 2.193], [0.0, 1.793, 2.193], [-7.765, 4.483, 2.193], [-9.318, 1.793, 2.193], [-4.659, 4.483, 2.193], [-6.212, 1.793, 2.193], [-1.553, 4.483, 2.193], [-3.106, 1.793, 2.193], [-9.318, 0.0, 2.781], [-10.871, 2.69, 2.781], [-6.212, 5.38, 2.781], [-7.765, 2.69, 2.781], [-3.106, 5.38, 2.781], [-4.659, 2.69, 2.781], [0.0, 0.0, 2.781], [-1.553, 2.69, 2.781], [-9.32, 0.003, 4.694], [-10.882, 2.69, 4.698], [-6.206, 5.382, 4.689], [-7.76, 2.698, 4.695], [-3.102, 5.375, 4.701], [-4.649, 2.692, 4.704], [-0.01, -0.006, 4.698], [-1.555, 2.689, 4.698], [-10.878, 4.488, 5.25], [-0.013, 1.784, 5.26], [-7.758, 4.496, 5.247], [-9.32, 1.802, 5.236], [-4.656, 4.489, 5.265], [-6.203, 1.794, 5.244], [-1.558, 4.474, 5.278], [-3.097, 1.784, 5.268], [-6.201, 1.801, 7.158], [-4.664, 4.495, 7.199], [-9.318, 1.819, 7.15], [-3.088, 1.767, 7.197], [-7.756, 4.515, 7.174], [-0.017, 1.768, 7.187], [-10.874, 4.492, 7.177], [-1.559, 4.458, 7.223], [-4.641, 2.687, 7.701], [-10.891, 2.688, 7.676], [-7.75, 2.711, 7.664], [-6.209, 0.029, 7.746], [-3.109, 5.361, 7.781], [-12.431, 5.359, 7.756], [-9.32, 0.03, 7.686], [-1.552, 2.664, 7.776], [-4.617, 2.682, 9.596], [-10.91, 2.68, 9.586], [-7.744, 2.735, 9.579], [-3.12, 5.325, 9.759], [-6.24, 0.072, 9.74], [-12.412, 5.321, 9.731], [-9.321, 0.087, 9.622], [-1.536, 2.629, 9.753], [-9.317, 1.888, 10.107], [-6.193, 1.908, 10.207], [-12.385, 1.741, 10.245], [-10.812, 4.454, 10.189], [-3.127, 1.757, 10.265], [-4.72, 4.444, 10.256], [-1.549, 4.424, 10.304], [-7.806, 4.511, 10.179], [-5.779, 3.419, 12.571], [-9.34, 3.633, 12.329], [-3.474, 1.816, 12.93], [-1.666, 4.458, 13.048], [-12.038, 1.25, 12.971], [-10.208, -0.124, 14.254], [-0.069, 3.198, 14.669], [-8.02, 1.031, 14.833], [-10.113, 2.453, 14.586], [-3.672, 2.062, 17.302], [-0.977, 4.484, 16.832], [-8.397, 0.766, 17.59], [-6.087, 2.919, 17.341], [-1.222, 1.792, 16.67], [-10.816, 4.049, 16.584], [-3.682, -0.52, 16.959], [-9.742, 2.591, 18.678], [-7.152, 4.551, 19.129], [-2.301, 3.465, 18.791], [0.06, 0.56, 18.558], [-4.967, 1.181, 19.132], [-10.13, -0.436, 19.345], [-7.188, 2.035, 19.67], [-2.546, 0.626, 19.215], [0.246, 3.202, 18.814], [-4.758, 3.975, 19.519], [-11.17, 1.508, 20.644], [-8.734, 3.548, 20.996], [-3.347, 2.374, 20.945], [-0.943, 4.594, 20.679], [-6.057, 0.228, 21.228]]}, "structure_relaxed_in_r2scan": {"lattice_angstrom": [[0.0, 5.38, 0.0], [-12.424, 0.0, 0.0], [-3.557, 1.883, 38.547]], "species": ["Te", "Te", "Te", "Te", "Te", "Te", "Cu", "Cu", "Cu", "Cu", "Cu", "Cu", "N", "N", "N", "N", "N", "N", "N", "N", "Al", "Al", "Al", "Al", "Al", "Al", "Al", "Al", "N", "N", "N", "N", "N", "N", "N", "N", "Al", "Al", "Al", "Al", "Al", "Al", "Al", "Al", "N", "N", "N", "N", "N", "N", "N", "N", "Al", "Al", "Al", "Al", "Al", "Al", "Al", "Al", "N", "N", "N", "N", "N", "N", "N", "N", "Al", "Al", "Al", "Al", "Al", "Al", "Al", "Al", "N", "N", "N", "N", "N", "N", "N", "N", "Al", "Al", "Al", "Al", "Al", "Al", "Al", "Al", "N", "N", "N", "N", "N", "N", "N", "N", "Al", "Al", "Al", "Al", "Al", "Al", "Al", "Al", "N", "N", "N", "N", "N", "N", "N", "N", "Al", "Al", "Al", "Al", "Al", "Al", "Al", "Al", "N", "N", "N", "N", "N", "N", "N", "N", "Al", "Al", "Al", "Al", "Al", "Al", "Al", "Al", "N", "N", "N", "N", "N", "N", "N", "N", "Al", "Al", "Al", "Al", "Al", "Al", "Al", "Al", "Te", "Te", "Te", "Te", "Te", "Cu", "Cu", "Te", "Cu", "Cu", "Cu", "Te", "Te", "Te", "Te", "Te", "Cu", "Cu", "Cu", "Cu", "Cu", "Cu", "Cu", "Cu", "Cu", "Cu", "Te", "Te", "Te", "Te", "Te"], "cartesian_positions_angstrom": [[-2.937, 1.831, -13.923], [-11.032, -0.839, -13.921], [-6.251, 3.708, -14.094], [-7.744, 1.035, -14.096], [-2.848, -0.434, -12.273], [-11.132, 2.267, -12.274], [-0.213, 5.311, -12.105], [-9.33, 5.533, -12.196], [-6.591, -0.046, -12.111], [-7.416, 2.633, -12.108], [-1.341, 2.617, -12.105], [-4.648, 2.836, -12.206], [-7.762, 2.7, -10.202], [-6.219, 0.01, -10.208], [-3.082, -0.011, -10.224], [-9.326, 5.388, -10.231], [-0.01, 5.39, -10.141], [-10.898, 2.681, -10.224], [-4.654, 2.696, -10.238], [-1.546, 2.699, -10.14], [-9.273, 1.781, -9.679], [-4.708, 4.469, -9.684], [-7.774, 4.489, -9.692], [-6.205, 1.798, -9.695], [-1.51, 4.464, -9.587], [-10.865, 4.523, -9.681], [-0.047, 1.774, -9.587], [-3.115, 1.832, -9.684], [-9.327, 1.797, -7.764], [-4.652, 4.486, -7.767], [-7.769, 4.488, -7.757], [-6.209, 1.798, -7.759], [-1.562, 4.484, -7.703], [-10.868, 4.47, -7.759], [-12.417, 1.795, -7.703], [-3.111, 1.78, -7.761], [-6.216, 0.006, -7.196], [-7.762, 2.695, -7.196], [-4.664, 2.689, -7.188], [-9.315, -0.0, -7.187], [-1.565, 2.681, -7.16], [-10.86, 2.692, -7.154], [-3.119, 5.381, -7.156], [0.01, 5.371, -7.159], [-9.319, 0.002, -5.27], [-10.867, 2.691, -5.253], [-6.211, 5.379, -5.274], [-7.766, 2.689, -5.274], [-3.111, 5.381, -5.254], [-4.658, 2.692, -5.271], [0.004, -0.005, -5.255], [-1.558, 2.685, -5.255], [-10.865, 4.484, -4.684], [0.001, 1.792, -4.688], [-7.764, 4.482, -4.698], [-9.312, 1.793, -4.689], [-4.665, 4.482, -4.689], [-6.213, 1.793, -4.698], [-1.555, 4.481, -4.688], [-3.112, 1.794, -4.684], [-10.871, 4.483, -2.781], [0.0, 1.793, -2.781], [-7.765, 4.483, -2.781], [-9.318, 1.793, -2.781], [-4.659, 4.483, -2.781], [-6.212, 1.793, -2.781], [-1.553, 4.483, -2.781], [-3.106, 1.793, -2.781], [-9.318, 0.0, -2.193], [-10.871, 2.69, -2.193], [-6.212, 5.38, -2.193], [-7.765, 2.69, -2.193], [-3.106, 5.38, -2.193], [-4.659, 2.69, -2.193], [0.0, 0.0, -2.193], [-1.553, 2.69, -2.193], [-9.318, 0.0, -0.294], [-10.871, 2.69, -0.294], [-6.212, 5.38, -0.294], [-7.765, 2.69, -0.294], [-3.106, 5.38, -0.294], [-4.659, 2.69, -0.294], [0.0, 0.0, -0.294], [-1.553, 2.69, -0.294], [-10.871, 4.483, 0.294], [0.0, 1.793, 0.294], [-7.765, 4.483, 0.294], [-9.318, 1.793, 0.294], [-4.659, 4.483, 0.294], [-6.212, 1.793, 0.294], [-1.553, 4.483, 0.294], [-3.106, 1.793, 0.294], [-10.871, 4.483, 2.193], [0.0, 1.793, 2.193], [-7.765, 4.483, 2.193], [-9.318, 1.793, 2.193], [-4.659, 4.483, 2.193], [-6.212, 1.793, 2.193], [-1.553, 4.483, 2.193], [-3.106, 1.793, 2.193], [-9.318, 0.0, 2.781], [-10.871, 2.69, 2.781], [-6.212, 5.38, 2.781], [-7.765, 2.69, 2.781], [-3.106, 5.38, 2.781], [-4.659, 2.69, 2.781], [0.0, 0.0, 2.781], [-1.553, 2.69, 2.781], [-9.317, 0.001, 4.687], [-10.878, 2.689, 4.694], [-6.206, 5.38, 4.682], [-7.759, 2.696, 4.688], [-3.1, 5.372, 4.695], [-4.648, 2.69, 4.696], [-0.005, -0.008, 4.693], [-1.553, 2.686, 4.691], [-10.872, 4.487, 5.261], [-0.01, 1.782, 5.266], [-7.757, 4.494, 5.258], [-9.316, 1.798, 5.246], [-4.657, 4.487, 5.271], [-6.203, 1.792, 5.254], [-1.554, 4.471, 5.283], [-3.096, 1.782, 5.273], [-6.2, 1.797, 7.153], [-4.666, 4.49, 7.185], [-9.313, 1.811, 7.144], [-3.088, 1.763, 7.186], [-7.754, 4.511, 7.169], [-0.013, 1.766, 7.178], [-10.864, 4.491, 7.176], [-1.551, 4.452, 7.21], [-4.64, 2.684, 7.724], [-10.884, 2.682, 7.697], [-7.749, 2.708, 7.697], [-6.208, 0.026, 7.776], [-3.108, 5.351, 7.79], [-12.425, 5.357, 7.774], [-9.308, 0.028, 7.728], [-1.552, 2.656, 7.796], [-4.611, 2.681, 9.595], [-10.905, 2.676, 9.581], [-7.745, 2.728, 9.584], [-3.114, 5.31, 9.718], [-6.224, 0.07, 9.73], [-12.413, 5.324, 9.717], [-9.304, 0.078, 9.648], [-1.54, 2.616, 9.744], [-9.312, 1.887, 10.15], [-6.187, 1.902, 10.239], [-12.38, 1.744, 10.267], [-10.814, 4.453, 10.204], [-3.136, 1.734, 10.28], [-4.709, 4.441, 10.302], [-1.553, 4.419, 10.304], [-7.772, 4.493, 10.256], [-5.842, 3.385, 12.537], [-9.422, 3.651, 12.336], [-3.62, 1.462, 12.883], [-1.702, 4.485, 13.003], [-11.999, 1.329, 12.986], [-10.171, -0.026, 14.25], [-0.139, 3.18, 14.687], [-7.994, 1.092, 14.805], [-10.047, 2.587, 14.606], [-3.727, 2.007, 17.263], [-0.978, 4.488, 16.829], [-8.374, 0.862, 17.584], [-6.138, 2.904, 17.366], [-1.261, 1.82, 16.679], [-10.808, 4.144, 16.528], [-3.706, -0.572, 16.975], [-9.767, 2.698, 18.6], [-7.13, 4.635, 19.117], [-2.335, 3.42, 18.786], [-0.069, 0.6, 18.608], [-5.031, 1.168, 19.109], [-10.169, -0.372, 19.318], [-7.108, 2.169, 19.814], [-2.655, 0.565, 19.255], [0.209, 3.232, 18.778], [-4.747, 4.037, 19.543], [-11.167, 1.584, 20.56], [-8.76, 3.651, 20.958], [-3.413, 2.349, 20.935], [-0.968, 4.593, 20.648], [-6.059, 0.263, 21.257]]}}], "notes_on_the_results": {"notes": ["the learned potential has this contact's own cell up to 4% from r²SCAN's, so its choice of cells, and the strain energy that the interface energy rests on, are less sure"]}, "run_times": ["structure search with the learned potential PET-MAD, 2 runs (161 to 187 atoms): 526 to 762 s each on 16 vCPUs (AMD EPYC, Intel Xeon).", "r²SCAN relaxation in our DFT code, 2 runs (161 to 187 atoms): 518 to 668 s each on 16 vCPUs (AMD EPYC, Intel Xeon).", "r²SCAN single point in our DFT code (161 atoms): 886 s on 16 vCPUs (Intel Xeon).", "r²SCAN single point in our DFT code (187 atoms): 221 s on 16 vCPUs (Intel Xeon)."]}